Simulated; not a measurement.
{"material": "amorphous SiO₂/largely crystalline HfO₂ with an oxide layer of 50% Sc and 50% Ta, at 10.9×10¹⁴ cations/cm²", "family": "thinner and thicker dipole layers between amorphous silica and largely crystalline hafnia", "design": {"dopant": "Ta", "codopant": "Sc", "share": 50, "cations": 12}, "added_cations_1e14_per_cm2": {"Sc": 5.44, "Ta": 5.44}, "method": "Learned potentials made this structure. NEP89 quenched the two films, and PET-MAD relaxed them, and then, with every mass set to 25 u, melted the middle of the stack at 5000 K, held it at 3200 K for 4.5 ps, cooled it to 1400 K in 9 ps and then to 100 K, and relaxed it. r²SCAN at 500 eV (PAW, Γ point, dipole correction) then relaxed it for up to 12 steps, towards 0.12 eV/Å. Atoms tagged 0 stayed where the potentials put them, and those tagged 2 moved as one body. The undoped stacks' and crystalline oxides' values were calculated beforehand in the DFT code, with the same PAW files. A threshold shift is the vacuum step of a blank, which is the same stack with a layer of HfO₂, less this stack's. The blank's layer has as many cations as this one. What HSE06 adds to the blank is taken from a blank with eight. No cell was tested for whether bonds still join the silica to the hafnia.", "check_against_measurements": "At this dose the method failed its check. With La, Al and Y, mean shifts from the blank were 0.37 V off, where predicting no shift gives 0.29, though the three came out in the measured order. From the stack with no layer, which wasn't the check's zero, they were 0.20 V off. The measured values were interpolated or scaled from other doses, and the other elements and quantities are unchecked at this one. Measured with Sc alone, in other stacks: −0.05 V for a whole film of its oxide, with fixed charge taken out (Adachi et al., ECS Transactions 11(4), 157, 2007). Measured with Ta alone, in other stacks: about +0.1 V from a cap of unknown dose (Sato et al., VLSI Symposium 2008).", "limits": "There is no silicon channel, gate metal or fixed charge, and the layer was put at the interface by hand. The potentials have no explicit long-range electrostatics. PET-MAD's energies favour large dipoles more than r²SCAN's do, so it probably exaggerates differences between layers. The slab's free faces can set its gap. The melt's height is fixed by an assumed volume for each oxide, which the added thickness mostly repeats.", "note": "This is one small glass. Its step scatters from glass to glass by 0.6 to 1.2 V, depending on the layer, so only the mean of many is a prediction. A state's shares are as the DFT code divides it among the atoms, and another division would give other shares.", "zero_of_the_shifts": "The blank only adds HfO₂ to HfO₂, which should shift nothing, yet its vacuum step lies 0.41 ± 0.05 V from that of the stack with no layer, for an unknown cause. So the zero of these shifts is unsure by about that much, and those from the blank were mostly more negative than the measured ones. This layer's mean shift is negative from the blank and positive from the stack with no layer, so the calculation doesn't show which way it moves a threshold.", "threshold_shift_of_all_cells_V": {"mean": -0.111, "standard_error": 0.075, "cells": 128, "mean_from_the_stack_with_no_layer": 0.299}, "r2SCAN": {"vacuum_step_hafnia_less_silica_eV": -2.683, "slab_gap_eV": 3.714, "highest_filled_state_shares": {"O": 0.94, "Si": 0.02, "Hf": 0.0, "Ta": 0.01, "Sc": 0.02}, "lowest_empty_state_shares": {"O": 0.4, "Si": 0.0, "Hf": 0.6, "Ta": 0.0, "Sc": 0.0}, "threshold_shift_V": 0.873, "largest_force_left_eV_per_angstrom": 0.072, "dopants": {"Sc": {"effective_coordination_number": 5.14, "oxygen_bond_angstrom": 2.092, "share_of_its_oxygens_on_Si": 0.19, "share_of_its_oxygens_on_Hf": 0.58}, "Ta": {"effective_coordination_number": 4.92, "oxygen_bond_angstrom": 1.933, "share_of_its_oxygens_on_Si": 0.3, "share_of_its_oxygens_on_Hf": 0.37}}, "Si_O_Si_bridges": 42, "oxygens_on_one_Si": 12, "O_O_bonds": 0}, "structure_from_the_learned_potentials": {"cell_angstrom": [10.5, 10.5, 31.0], "elements": "O Si Si Si O O O Si O O O Si Si O Si O Si Si Si O Si O O Si O O O Si Si O O O O O Si O O Si O O Si O O O O Si O O Si O O O O Si O Si O O O Si Si O O Si O O O O O O O O Hf O O Hf O O O O Hf O O Hf Hf O Hf O O O Hf O Hf O O O O O Hf O Hf O O O Hf O O Hf O O Hf Hf O O Hf O O O O Hf Hf O O O O Hf O Hf O O Hf O O O Hf O O O Hf O Hf O O Hf Ta O O O O Ta O O O O O Ta O O Ta O O Sc Sc O Sc Ta O Sc Ta O O O O O O O Sc O O Sc", "tags": "111000111110010001101110010110011100010110000011001010110000011100100001212122111212211222111112212121112212111121222211221111222212112222221121111111111111111111111111111111111111", "positions_angstrom": [[0.574, 2.906, 19.798], [3.363, 6.152, 13.682], [6.397, 7.355, 9.373], [1.159, 3.825, 6.205], [6.919, 7.622, 6.221], [6.469, 1.469, 6.442], [9.605, 1.293, 13.537], [8.52, 2.201, 12.756], [7.596, 5.315, 15.657], [9.479, 0.07, 10.77], [6.014, 7.695, 12.392], [8.874, 3.632, 6.531], [10.361, 4.846, 8.706], [2.416, 5.17, 14.592], [3.841, 4.795, 6.009], [1.033, 4.197, 7.792], [7.846, 0.888, 7.12], [7.968, 0.515, 10.356], [5.658, 9.033, 11.486], [4.77, 3.497, 5.61], [6.649, 6.236, 11.993], [10.211, 4.299, 10.198], [2.053, 1.152, 13.223], [8.081, 8.376, 7.105], [1.217, 0.791, 8.442], [9.235, 3.664, 12.57], [1.856, 8.238, 7.623], [2.462, 2.189, 12.061], [2.404, 0.249, 9.656], [8.982, 2.022, 6.824], [10.392, 9.069, 9.074], [4.094, 4.079, 10.065], [5.287, 8.279, 10.087], [5.819, 4.831, 11.99], [2.26, 1.358, 7.339], [3.602, 4.779, 7.608], [3.718, 9.927, 8.832], [8.058, 6.452, 14.594], [2.317, 4.683, 5.417], [7.905, 1.868, 11.255], [4.327, 4.336, 11.642], [7.567, 8.204, 8.664], [1.594, 2.268, 6.19], [10.159, 4.002, 5.579], [4.715, 6.122, 5.687], [6.066, 3.047, 6.493], [3.424, 5.571, 12.174], [6.942, 9.952, 11.036], [0.318, 7.854, 8.098], [0.245, 6.421, 8.872], [2.796, 1.476, 10.622], [8.157, 9.908, 6.564], [3.857, 2.989, 12.403], [4.162, 3.597, 8.55], [1.293, 3.283, 11.926], [0.061, 9.413, 10.634], [7.372, 3.883, 5.969], [3.384, 2.216, 8.152], [7.768, 0.681, 8.705], [3.17, 9.232, 7.456], [5.41, 7.195, 6.697], [10.362, 8.336, 11.845], [7.133, 6.39, 10.445], [0.023, 4.266, 11.796], [5.585, 6.609, 8.212], [2.811, 0.039, 6.563], [1.644, 9.764, 10.699], [9.612, 7.793, 6.977], [8.996, 4.578, 7.853], [4.389, 8.449, 6.765], [5.712, 3.369, 8.065], [1.359, 6.948, 16.4], [4.223, 10.488, 25.155], [5.62, 8.776, 21.981], [5.696, 10.489, 23.77], [4.984, 0.138, 21.494], [2.931, 8.745, 25.527], [8.216, 6.987, 23.575], [4.371, 9.036, 15.083], [9.095, 8.641, 21.476], [3.314, 1.599, 16.611], [8.219, 3.488, 23.577], [7.142, 7.734, 14.98], [4.224, 3.488, 25.157], [6.808, 5.241, 24.061], [0.133, 4.765, 16.813], [2.143, 1.519, 20.238], [5.691, 6.989, 23.768], [0.124, 1.738, 25.578], [0.124, 8.74, 25.58], [7.509, 1.78, 20.117], [9.078, 1.646, 21.364], [10.305, 3.538, 21.507], [6.08, 0.294, 19.867], [3.213, 10.211, 20.563], [2.97, 10.489, 23.569], [5.371, 8.737, 25.583], [1.121, 8.7, 21.939], [9.476, 3.488, 25.158], [3.795, 3.709, 16.639], [1.557, 5.243, 24.056], [6.326, 1.698, 22.006], [5.14, 1.043, 17.22], [3.885, 2.054, 21.11], [1.561, 1.74, 24.054], [0.44, 6.992, 23.765], [6.457, 3.486, 20.204], [6.811, 1.738, 24.063], [4.803, 6.207, 14.448], [1.104, 1.767, 22.018], [10.061, 1.532, 18.209], [10.108, 6.869, 21.636], [5.696, 3.489, 23.77], [6.261, 5.312, 22.062], [1.56, 8.741, 24.053], [0.445, 10.49, 23.764], [0.122, 5.24, 25.58], [5.369, 5.24, 25.583], [0.922, 5.198, 22.001], [5.111, 3.574, 21.633], [9.473, 6.989, 25.157], [8.222, 10.482, 23.577], [7.256, 0.128, 15.907], [2.411, 7.478, 13.508], [2.153, 1.538, 18.25], [10.057, 10.316, 21.732], [2.968, 3.491, 23.573], [9.478, 10.486, 25.156], [8.182, 5.241, 25.531], [8.184, 1.741, 25.532], [1.992, 8.715, 19.979], [2.928, 5.245, 25.527], [8.589, 3.048, 18.816], [0.535, 7.074, 19.812], [6.809, 8.739, 24.06], [2.964, 6.998, 23.571], [0.443, 3.491, 23.765], [2.932, 1.742, 25.526], [4.22, 6.991, 25.156], [5.372, 1.738, 25.583], [5.006, 6.898, 21.585], [3.514, 7.438, 20.188], [8.182, 8.738, 25.533], [4.203, 5.951, 18.825], [5.43, 7.799, 15.818], [0.585, 0.011, 19.987], [5.898, 4.959, 18.174], [1.649, 2.806, 15.798], [0.572, 8.971, 14.562], [0.468, 7.416, 13.368], [8.882, 5.778, 18.303], [2.17, 8.927, 18.028], [6.001, 6.777, 19.914], [2.264, 0.077, 15.703], [2.27, 5.383, 18.189], [1.04, 8.987, 16.467], [4.398, 6.489, 16.85], [4.537, 9.877, 12.231], [2.034, 4.619, 16.334], [8.402, 0.513, 18.733], [9.627, 2.355, 16.455], [8.639, 4.011, 16.965], [7.356, 5.278, 19.667], [7.818, 6.012, 13.056], [3.47, 10.322, 13.826], [0.149, 6.458, 17.948], [7.185, 2.197, 13.723], [6.604, 10.29, 17.831], [6.332, 1.56, 15.294], [9.042, 5.21, 21.078], [4.071, 4.989, 20.701], [5.971, 8.507, 17.445], [4.509, 1.37, 14.734], [0.006, 0.07, 16.816], [6.736, 3.055, 16.339], [9.644, 6.772, 14.595], [5.553, 4.731, 16.256], [0.391, 5.721, 12.426], [10.017, 8.149, 17.458], [0.395, 1.268, 15.006]]}, "structure_after_r2SCAN": {"cell_angstrom": [10.5, 10.5, 31.0], "elements": "O Si Si Si O O O Si O O O Si Si O Si O Si Si Si O Si O O Si O O O Si Si O O O O O Si O O Si O O Si O O O O Si O O Si O O O O Si O Si O O O Si Si O O Si O O O O O O O O Hf O O Hf O O O O Hf O O Hf Hf O Hf O O O Hf O Hf O O O O O Hf O Hf O O O Hf O O Hf O O Hf Hf O O Hf O O O O Hf Hf O O O O Hf O Hf O O Hf O O O Hf O O O Hf O Hf O O Hf Ta O O O O Ta O O O O O Ta O O Ta O O Sc Sc O Sc Ta O Sc Ta O O O O O O O Sc O O Sc", "tags": "111000111110010001101110010110011100010110000011001010110000011100100001212122111212211222111112212121112212111121222211221111222212112222221121111111111111111111111111111111111111", "positions_angstrom": [[0.642, 2.798, 19.654], [3.397, 6.155, 13.58], [6.402, 7.353, 9.356], [1.159, 3.825, 6.205], [6.919, 7.622, 6.221], [6.469, 1.469, 6.442], [9.633, 1.264, 13.433], [8.55, 2.204, 12.691], [7.655, 5.29, 15.542], [9.495, 0.096, 10.758], [6.044, 7.694, 12.353], [8.874, 3.632, 6.531], [10.361, 4.846, 8.706], [2.493, 5.106, 14.454], [3.841, 4.795, 6.009], [1.033, 4.197, 7.792], [7.846, 0.888, 7.12], [7.984, 0.534, 10.335], [5.694, 9.039, 11.454], [4.77, 3.497, 5.61], [6.67, 6.23, 11.954], [10.222, 4.285, 10.195], [2.067, 1.147, 13.204], [8.081, 8.376, 7.105], [1.217, 0.791, 8.442], [9.273, 3.67, 12.58], [1.856, 8.238, 7.623], [2.49, 2.195, 12.049], [2.414, 0.254, 9.648], [8.982, 2.022, 6.824], [10.392, 9.069, 9.074], [4.115, 4.055, 10.065], [5.311, 8.3, 10.062], [5.853, 4.814, 12.008], [2.26, 1.358, 7.339], [3.602, 4.779, 7.608], [3.718, 9.927, 8.832], [8.107, 6.458, 14.509], [2.317, 4.683, 5.417], [7.935, 1.915, 11.192], [4.365, 4.327, 11.622], [7.567, 8.204, 8.664], [1.594, 2.268, 6.19], [10.159, 4.002, 5.579], [4.715, 6.122, 5.687], [6.066, 3.047, 6.493], [3.466, 5.598, 12.07], [6.97, 9.982, 11.054], [0.318, 7.854, 8.098], [0.245, 6.421, 8.872], [2.826, 1.476, 10.623], [8.157, 9.908, 6.564], [3.871, 3.008, 12.42], [4.162, 3.597, 8.55], [1.32, 3.286, 11.919], [0.065, 9.435, 10.616], [7.372, 3.883, 5.969], [3.384, 2.216, 8.152], [7.768, 0.681, 8.705], [3.17, 9.232, 7.456], [5.41, 7.195, 6.697], [10.338, 8.33, 11.802], [7.121, 6.356, 10.404], [0.049, 4.261, 11.778], [5.585, 6.609, 8.212], [2.811, 0.039, 6.563], [1.645, 9.783, 10.705], [9.612, 7.793, 6.977], [8.996, 4.578, 7.853], [4.389, 8.449, 6.765], [5.712, 3.369, 8.065], [1.42, 6.931, 16.201], [4.248, 10.367, 24.996], [5.729, 8.663, 21.821], [5.72, 10.368, 23.611], [5.066, 0.021, 21.318], [2.955, 8.624, 25.368], [8.24, 6.866, 23.417], [4.397, 8.998, 15.007], [9.172, 8.532, 21.314], [3.4, 1.556, 16.492], [8.244, 3.367, 23.418], [7.18, 7.724, 14.91], [4.248, 3.367, 24.999], [6.832, 5.12, 23.902], [0.187, 4.732, 16.594], [2.216, 1.391, 20.105], [5.715, 6.868, 23.609], [0.149, 1.617, 25.419], [0.148, 8.618, 25.421], [7.569, 1.695, 19.962], [9.136, 1.548, 21.219], [10.353, 3.436, 21.337], [6.134, 0.209, 19.698], [3.293, 10.088, 20.419], [2.995, 10.368, 23.41], [5.396, 8.616, 25.424], [1.187, 8.588, 21.788], [9.5, 3.367, 24.999], [3.862, 3.67, 16.568], [1.582, 5.122, 23.897], [6.395, 1.585, 21.849], [5.248, 1.016, 17.089], [3.944, 1.92, 20.998], [1.585, 1.619, 23.896], [0.464, 6.871, 23.606], [6.475, 3.37, 20.031], [6.835, 1.617, 23.904], [4.841, 6.204, 14.336], [1.155, 1.638, 21.868], [10.136, 1.457, 18.075], [10.187, 6.763, 21.458], [5.72, 3.368, 23.612], [6.304, 5.185, 21.913], [1.584, 8.62, 23.894], [0.469, 10.369, 23.605], [0.147, 5.119, 25.421], [5.393, 5.119, 25.425], [0.988, 5.083, 21.848], [5.158, 3.46, 21.471], [9.498, 6.868, 24.998], [8.246, 10.361, 23.418], [7.317, 0.044, 15.775], [2.448, 7.481, 13.439], [2.26, 1.474, 18.136], [10.126, 10.21, 21.559], [2.993, 3.37, 23.414], [9.503, 10.365, 24.998], [8.206, 5.12, 25.372], [8.209, 1.62, 25.373], [2.076, 8.6, 19.82], [2.953, 5.124, 25.368], [8.637, 2.996, 18.693], [0.606, 6.983, 19.652], [6.834, 8.618, 23.902], [2.988, 6.877, 23.412], [0.468, 3.37, 23.606], [2.956, 1.621, 25.367], [4.245, 6.87, 24.997], [5.397, 1.617, 25.424], [5.095, 6.794, 21.398], [3.592, 7.318, 20.033], [8.206, 8.617, 25.375], [4.256, 5.826, 18.668], [5.454, 7.752, 15.712], [0.667, -0.103, 19.833], [5.969, 4.858, 18.018], [1.732, 2.728, 15.677], [0.651, 9.045, 14.431], [0.495, 7.424, 13.298], [8.97, 5.68, 18.148], [2.268, 8.843, 17.896], [6.085, 6.646, 19.753], [2.345, 0.012, 15.649], [2.265, 5.346, 18.03], [1.126, 8.935, 16.338], [4.443, 6.407, 16.73], [4.543, 9.862, 12.176], [2.092, 4.538, 16.179], [8.474, 0.442, 18.599], [9.711, 2.287, 16.334], [8.706, 3.937, 16.796], [7.435, 5.13, 19.474], [7.889, 6.034, 12.969], [3.446, 10.239, 13.744], [0.221, 6.385, 17.775], [7.216, 2.158, 13.649], [6.681, 10.191, 17.693], [6.367, 1.478, 15.202], [9.114, 5.099, 20.921], [4.125, 4.863, 20.536], [5.966, 8.439, 17.366], [4.541, 1.292, 14.633], [0.087, 0.009, 16.731], [6.812, 2.998, 16.206], [9.682, 6.827, 14.554], [5.631, 4.661, 16.099], [0.43, 5.722, 12.396], [10.1, 8.086, 17.338], [0.447, 1.175, 14.867]]}, "run_times": ["melt and quench of 2 cells with the learned potential PET-MAD, 64 runs (180 atoms): 2,666 to 7,675 s each on 4 vCPUs (AMD EPYC, Intel Xeon).", "r²SCAN relaxation, 128 runs (180 atoms): 144 to 955 s each on 16 vCPUs (AMD EPYC, Intel Xeon).", "HSE06 single point, 4 runs (180 atoms): 532 to 933 s each on 16 vCPUs (AMD EPYC)."]}